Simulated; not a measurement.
{"material": "amorphous Hf₀.₆Y₀.₄O₁.₅₄N₀.₁₇ on SiGe", "family": "amorphous insulators on silicon, germanium and other cubic channels", "design": {"channel": "SiGe", "host": "Hf", "guest": "Y", "share": 0.4, "nitrogen": 0.1}, "what": "one periodic stack of amorphous Hf₀.₆Y₀.₄O₁.₅₄N₀.₁₇ and SiGe(001), with two interfaces", "formula": "Hf26Y17Ge44N9O80Si44", "method": "A stack is periodic, with two abrupt interfaces on SiGe(001), and has no native oxide, interlayer, hydrogen or fixed charge. The insulator has just enough extra anions to take the electrons of the faces' cut bonds. The channel is an unstrained, ordered cell of eight atoms, and not a random alloy. The insulator was melted and quenched between the faces by the learned potential PET-MAD, with every mass set to 25 u, under restraints that keep the channel whole, its back bonds free of anions, the anions apart and the film unpolarised. Then r²SCAN relaxed it for up to about eight steps at one k-point, with the channel's inner planes held, and lined up the two sides by the potentials at their atoms. The insulator's edges are medians over 6 cells of the glass alone, which PET-MAD quenched and r²SCAN relaxed. They are from PBE0 with 1/ε∞ of exact exchange, in one snapshot of PET-MAD's zero-point and 300 K vibrations. The channel's edges are HSE06's at r²SCAN's lattice, with the valence edge raised as spin–orbit coupling raises r²SCAN's. The code is our DFT code, but for the channel's lattice and spin–orbit shift and the glass's ε∞, which are VASP's.", "check_against_measurements": {"summary": "This method failed its check, against internal photoemission from one group on 12 channels and photoemission from seven groups on silicon. Between channels, a change in the insulator's conduction edge over the channel's valence edge was 0.68 eV off (root mean square), where 0.5 was allowed and predicting no change gives 0.70. A change of insulator was 0.69 eV off for electrons, against 0.64, and 0.87 for holes, against 0.92. Without silica, both were about twice as far off as predicting no change. Against internal photoemission, the conduction edges of insulators other than silica lay 0.5 eV too low on silicon, on average, and 0.5 eV too high on germanium. Barriers for holes were 0.7 eV too high on average, and Al₂O₃'s and HfO₂'s on silicon 0.9 to 2.3 eV too high. Nine of the alloy channels weren't compared, SiGe among them. The channel's gap, which the barrier for electrons subtracts, is unchecked, as are the density, the permittivity and the bonds.", "properties": {}}, "caveats": ["The potential feels no long-range field, and it sets where the ions near the interface end up, and so the interface's dipole. Melting eight pairs again in r²SCAN moved their mean barriers by up to 0.7 eV, and the standard errors leave that out.", "A stack has a gap if r²SCAN gives it over 0.3 eV at its one k-point. The others are averaged in, and the mean is unsound if they are the majority.", "By our own rule, a cell is partly crystallised if its cations' strongest Bragg peak is over half a perfect crystal's. Glassy ones have 0.15 to 0.4 of it, and some lie between.", "The hybrid's gaps of these glasses can miss those of real films by about 2 eV either way. Silica's is 9.9 eV against a measured 8.9 (Afanas'ev and Stesmans, 2000)."], "this_stack": {"electron_barrier_ev": 1.823, "hole_barrier_ev": 2.513, "r2scan_gap_at_one_k_point_ev": 0.924}, "mean_of_all_stacks": {"electron_barrier_ev": 1.883, "hole_barrier_ev": 2.455, "percent_with_a_gap": 90.0}, "partly_crystallised": false, "strongest_bragg_peak_of_the_cations": 0.236, "mean_atom_of_the_channel_faces": {"bonds_to_insulator_anions": 1.938, "bonds_to_insulator_cations": 0.0, "bonds_along_the_face": 0.0, "share_with_under_four_bonds": 0.062}, "largest_force_left_ev_angstrom": 0.069, "quench_ps": 14.4, "structure_from_learned_potential": {"lattice_angstrom": [[11.106, 0.0, 0.0], [0.0, 11.106, 0.0], [0.0, 0.0, 30.165]], "sites_fractional": [["Si", 0.0249, 0.0347, 0.4572], ["Ge", 0.239, 0.2366, 0.448], ["Si", 0.0354, 0.5007, 0.4668], ["Ge", 0.2437, 0.7199, 0.4643], ["Si", 0.5204, 0.0058, 0.4617], ["Ge", 0.7333, 0.234, 0.4602], ["Si", 0.5362, 0.5292, 0.4702], ["Ge", 0.7621, 0.7374, 0.469], ["Si", 0.124, 0.3825, 0.4097], ["Ge", 0.3852, 0.1106, 0.4122], ["Si", 0.1232, 0.8701, 0.42], ["Ge", 0.3903, 0.6163, 0.4173], ["Si", 0.6199, 0.3834, 0.4192], ["Ge", 0.8816, 0.1299, 0.4109], ["Si", 0.6334, 0.868, 0.4184], ["Ge", 0.89, 0.6135, 0.4205], ["Si", 0.0036, 0.2556, 0.3661], ["Ge", 0.245, 0.9927, 0.3692], ["Si", 0.0016, 0.7482, 0.3716], ["Ge", 0.255, 0.5054, 0.3676], ["Si", 0.504, 0.2522, 0.3701], ["Ge", 0.7464, 0.9983, 0.3691], ["Si", 0.5062, 0.7504, 0.3706], ["Ge", 0.7507, 0.5011, 0.3714], ["Si", 0.1223, 0.125, 0.3222], ["Ge", 0.3778, 0.375, 0.3222], ["Si", 0.1223, 0.625, 0.3222], ["Ge", 0.3778, 0.875, 0.3222], ["Si", 0.6223, 0.125, 0.3222], ["Ge", 0.8778, 0.375, 0.3222], ["Si", 0.6223, 0.625, 0.3222], ["Ge", 0.8778, 0.875, 0.3222], ["Si", 0.0027, 0.0, 0.2761], ["Ge", 0.2472, 0.25, 0.2761], ["Si", 0.0027, 0.5, 0.2761], ["Ge", 0.2472, 0.75, 0.2761], ["Si", 0.5027, 0.0, 0.2761], ["Ge", 0.7472, 0.25, 0.2761], ["Si", 0.5027, 0.5, 0.2761], ["Ge", 0.7472, 0.75, 0.2761], ["Si", 0.1223, 0.375, 0.2301], ["Ge", 0.3778, 0.125, 0.2301], ["Si", 0.1223, 0.875, 0.2301], ["Ge", 0.3778, 0.625, 0.2301], ["Si", 0.6223, 0.375, 0.2301], ["Ge", 0.8778, 0.125, 0.2301], ["Si", 0.6223, 0.875, 0.2301], ["Ge", 0.8778, 0.625, 0.2301], ["Si", 0.0027, 0.25, 0.1841], ["Ge", 0.2472, 0.0, 0.1841], ["Si", 0.0027, 0.75, 0.1841], ["Ge", 0.2472, 0.5, 0.1841], ["Si", 0.5027, 0.25, 0.1841], ["Ge", 0.7472, 0.0, 0.1841], ["Si", 0.5027, 0.75, 0.1841], ["Ge", 0.7472, 0.5, 0.1841], ["Si", 0.1223, 0.125, 0.1381], ["Ge", 0.3778, 0.375, 0.1381], ["Si", 0.1223, 0.625, 0.1381], ["Ge", 0.3778, 0.875, 0.1381], ["Si", 0.6223, 0.125, 0.1381], ["Ge", 0.8778, 0.375, 0.1381], ["Si", 0.6223, 0.625, 0.1381], ["Ge", 0.8778, 0.875, 0.1381], ["Si", 0.9992, 0.0081, 0.0892], ["Ge", 0.2512, 0.2483, 0.0902], ["Si", 0.0049, 0.5036, 0.0903], ["Ge", 0.2411, 0.7528, 0.0915], ["Si", 0.5001, 0.0048, 0.0911], ["Ge", 0.7491, 0.2475, 0.0917], ["Si", 0.4985, 0.5024, 0.0937], ["Ge", 0.7471, 0.7508, 0.091], ["Si", 0.1429, 0.3904, 0.0463], ["Ge", 0.3807, 0.1276, 0.0402], ["Si", 0.1096, 0.8732, 0.0433], ["Ge", 0.3842, 0.6328, 0.0489], ["Si", 0.606, 0.3671, 0.0498], ["Ge", 0.8913, 0.1492, 0.0407], ["Si", 0.6224, 0.88, 0.047], ["Ge", 0.8836, 0.6377, 0.0417], ["Si", 0.0314, 0.2866, 0.9941], ["Ge", 0.2604, 0.9734, 0.9998], ["Si", 0.0269, 0.7308, 0.9885], ["Ge", 0.2554, 0.5331, 0.9953], ["Si", 0.5333, 0.2261, 0.9943], ["Ge", 0.7461, 0.0142, 0.0024], ["Si", 0.4804, 0.7737, 0.0032], ["Ge", 0.7509, 0.4848, 0.0144], ["Y", 0.9966, 0.743, 0.6651], ["Y", 0.49, 0.1703, 0.6487], ["Hf", 0.1479, 0.1392, 0.9123], ["O", 0.2073, 0.9805, 0.944], ["O", 0.1285, 0.1361, 0.6726], ["O", 0.1921, 0.1601, 0.7574], ["O", 0.7431, 0.5067, 0.5585], ["O", 0.4197, 0.075, 0.7186], ["O", 0.1246, 0.2632, 0.579], ["O", 0.2339, 0.53, 0.8562], ["N", 0.0172, 0.0313, 0.8803], ["N", 0.8459, 0.7709, 0.5209], ["O", 0.7624, 0.0116, 0.8234], ["Hf", 0.1356, 0.4301, 0.9028], ["Hf", 0.9247, 0.3949, 0.8165], ["Hf", 0.6634, 0.7729, 0.9182], ["Y", 0.6968, 0.3694, 0.7097], ["O", 0.3879, 0.8119, 0.5972], ["O", 0.9267, 0.34, 0.6717], ["O", 0.0855, 0.4084, 0.7825], ["Y", 0.0873, 0.3068, 0.7162], ["O", 0.5934, 0.701, 0.8629], ["Y", 0.6136, 0.648, 0.6699], ["O", 0.6125, 0.3247, 0.7798], ["Y", 0.4056, 0.2766, 0.8788], ["O", 0.7037, 0.2256, 0.6489], ["O", 0.6517, 0.4637, 0.6425], ["O", 0.761, 0.9991, 0.5668], ["Hf", 0.0832, 0.8098, 0.774], ["O", 0.652, 0.7314, 0.5996], ["O", 0.7794, 0.9413, 0.9501], ["O", 0.813, 0.662, 0.6787], ["N", 0.3117, 0.7531, 0.5175], ["O", 0.48, 0.4869, 0.517], ["Hf", 0.6955, 0.1928, 0.8184], ["Y", 0.0257, 0.4173, 0.6148], ["Y", 0.6131, 0.5161, 0.8143], ["O", 0.1183, 0.1423, 0.4739], ["O", 0.9455, 0.0282, 0.503], ["O", 0.0748, 0.2774, 0.864], ["O", 0.3007, 0.4012, 0.7342], ["Hf", 0.8089, 0.6513, 0.7467], ["N", 0.2788, 0.542, 0.9362], ["O", 0.5831, 0.8558, 0.6752], ["O", 0.9737, 0.0788, 0.599], ["O", 0.0384, 0.7654, 0.839], ["Hf", 0.3569, 0.7713, 0.7934], ["O", 0.6399, 0.5659, 0.7373], ["O", 0.289, 0.9815, 0.6502], ["O", 0.2977, 0.085, 0.873], ["O", 0.0263, 0.3869, 0.9547], ["Hf", 0.33, 0.922, 0.5504], ["Y", 0.164, 0.6766, 0.5669], ["O", 0.977, 0.9627, 0.7745], ["N", 0.3414, 0.7958, 0.8644], ["O", 0.8077, 0.8368, 0.8745], ["O", 0.1778, 0.7086, 0.6395], ["O", 0.9802, 0.7001, 0.7373], ["O", 0.4209, 0.6364, 0.6575], ["O", 0.1284, 0.6347, 0.0013], ["O", 0.7445, 0.1775, 0.8863], ["O", 0.5887, 0.9303, 0.8904], ["Y", 0.3407, 0.4502, 0.6653], ["O", 0.9824, 0.609, 0.5963], ["O", 0.2477, 0.2939, 0.9197], ["O", 0.3016, 0.5263, 0.5817], ["O", 0.3064, 0.1, 0.5667], ["O", 0.3495, 0.3472, 0.8164], ["O", 0.9804, 0.5084, 0.868], ["Y", 0.4266, 0.2532, 0.7593], ["Y", 0.3362, 0.324, 0.559], ["O", 0.5138, 0.2844, 0.9456], ["O", 0.3046, 0.3085, 0.4918], ["O", 0.5539, 0.2523, 0.5733], ["Hf", 0.3856, 0.6062, 0.8833], ["O", 0.2124, 0.6691, 0.7727], ["Y", 0.966, 0.2277, 0.5322], ["O", 0.8449, 0.4683, 0.763], ["O", 0.6584, 0.0886, 0.7516], ["N", 0.7283, 0.8358, 0.7536], ["N", 0.4861, 0.9776, 0.5151], ["O", 0.3769, 0.8652, 0.9863], ["O", 0.7871, 0.4003, 0.9688], ["O", 0.5084, 0.3182, 0.6975], ["O", 0.7574, 0.2361, 0.5199], ["O", 0.5153, 0.4623, 0.8794], ["O", 0.5638, 0.0211, 0.6065], ["Hf", 0.1639, 0.0881, 0.6078], ["O", 0.0171, 0.7479, 0.9339], ["Hf", 0.5443, 0.9365, 0.7344], ["Y", 0.1534, 0.8557, 0.8893], ["O", 0.872, 0.2965, 0.5923], ["Hf", 0.701, 0.359, 0.5914], ["Hf", 0.945, 0.923, 0.5585], ["O", 0.5203, 0.145, 0.8374], ["Hf", 0.2304, 0.0231, 0.7147], ["N", 0.5094, 0.8911, 0.8002], ["Hf", 0.822, 0.008, 0.7422], ["Hf", 0.616, 0.0913, 0.546], ["Hf", 0.3216, 0.7942, 0.6603], ["Hf", 0.8753, 0.1694, 0.6516], ["O", 0.7503, 0.3886, 0.8458], ["O", 0.8, 0.9918, 0.6725], ["O", 0.6366, 0.1257, 0.9861], ["O", 0.9904, 0.4102, 0.505], ["Y", 0.6844, 0.3611, 0.913], ["O", 0.228, 0.9168, 0.7892], ["O", 0.9089, 0.1543, 0.7175], ["O", 0.8839, 0.2202, 0.8034], ["O", 0.6272, 0.6415, 0.4844], ["O", 0.6258, 0.1118, 0.4722], ["O", 0.5367, 0.7087, 0.9592], ["Y", 0.4579, 0.6434, 0.5626], ["Hf", 0.8136, 0.6638, 0.574], ["Hf", 0.8341, 0.0175, 0.8889], ["O", 0.0863, 0.163, 0.9745], ["O", 0.1263, 0.6059, 0.4881], ["Hf", 0.907, 0.6739, 0.8751], ["O", 0.3464, 0.2819, 0.6298], ["N", 0.1316, 0.9077, 0.5676], ["Hf", 0.6859, 0.8356, 0.82], ["O", 0.782, 0.6388, 0.921], ["O", 0.3848, 0.83, 0.7251], ["O", 0.876, 0.8247, 0.6111], ["O", 0.1475, 0.4368, 0.6671], ["O", 0.4195, 0.5987, 0.8079], ["Hf", 0.6975, 0.9066, 0.6246], ["Y", 0.0599, 0.1206, 0.8115], ["Hf", 0.2521, 0.4875, 0.79], ["O", 0.7907, 0.6606, 0.8177], ["O", 0.1329, 0.8688, 0.7065], ["Hf", 0.4426, 0.97, 0.858]]}, "structure_after_r2scan": {"lattice_angstrom": [[11.106, 0.0, 0.0], [0.0, 11.106, 0.0], [0.0, 0.0, 30.165]], "sites_fractional": [["Si", 0.022, 0.0278, 0.4576], ["Ge", 0.2339, 0.2367, 0.4496], ["Si", 0.0358, 0.499, 0.4658], ["Ge", 0.2422, 0.7184, 0.4639], ["Si", 0.519, 0.001, 0.4607], ["Ge", 0.7337, 0.2262, 0.4586], ["Si", 0.5354, 0.52, 0.4658], ["Ge", 0.7576, 0.7344, 0.469], ["Si", 0.1235, 0.379, 0.4091], ["Ge", 0.3821, 0.1117, 0.414], ["Si", 0.1229, 0.8661, 0.4199], ["Ge", 0.3866, 0.6148, 0.4165], ["Si", 0.6248, 0.3766, 0.4173], ["Ge", 0.8814, 0.1237, 0.4105], ["Si", 0.6312, 0.8642, 0.4181], ["Ge", 0.8873, 0.6127, 0.421], ["Si", 0.0015, 0.2534, 0.3659], ["Ge", 0.2437, 0.9926, 0.3694], ["Si", 0.9996, 0.7469, 0.3712], ["Ge", 0.253, 0.5027, 0.3668], ["Si", 0.5014, 0.2497, 0.3697], ["Ge", 0.7439, 0.9954, 0.3686], ["Si", 0.5042, 0.7481, 0.3699], ["Ge", 0.7518, 0.5003, 0.3703], ["Si", 0.1223, 0.125, 0.3222], ["Ge", 0.3778, 0.375, 0.3222], ["Si", 0.1223, 0.625, 0.3222], ["Ge", 0.3778, 0.875, 0.3222], ["Si", 0.6223, 0.125, 0.3222], ["Ge", 0.8778, 0.375, 0.3222], ["Si", 0.6223, 0.625, 0.3222], ["Ge", 0.8778, 0.875, 0.3222], ["Si", 0.0027, 0.0, 0.2761], ["Ge", 0.2472, 0.25, 0.2761], ["Si", 0.0027, 0.5, 0.2761], ["Ge", 0.2472, 0.75, 0.2761], ["Si", 0.5027, 0.0, 0.2761], ["Ge", 0.7472, 0.25, 0.2761], ["Si", 0.5027, 0.5, 0.2761], ["Ge", 0.7472, 0.75, 0.2761], ["Si", 0.1223, 0.375, 0.2301], ["Ge", 0.3778, 0.125, 0.2301], ["Si", 0.1223, 0.875, 0.2301], ["Ge", 0.3778, 0.625, 0.2301], ["Si", 0.6223, 0.375, 0.2301], ["Ge", 0.8778, 0.125, 0.2301], ["Si", 0.6223, 0.875, 0.2301], ["Ge", 0.8778, 0.625, 0.2301], ["Si", 0.0027, 0.25, 0.1841], ["Ge", 0.2472, 0.0, 0.1841], ["Si", 0.0027, 0.75, 0.1841], ["Ge", 0.2472, 0.5, 0.1841], ["Si", 0.5027, 0.25, 0.1841], ["Ge", 0.7472, 0.0, 0.1841], ["Si", 0.5027, 0.75, 0.1841], ["Ge", 0.7472, 0.5, 0.1841], ["Si", 0.1223, 0.125, 0.1381], ["Ge", 0.3778, 0.375, 0.1381], ["Si", 0.1223, 0.625, 0.1381], ["Ge", 0.3778, 0.875, 0.1381], ["Si", 0.6223, 0.125, 0.1381], ["Ge", 0.8778, 0.375, 0.1381], ["Si", 0.6223, 0.625, 0.1381], ["Ge", 0.8778, 0.875, 0.1381], ["Si", 0.9971, 0.0093, 0.0889], ["Ge", 0.2497, 0.2495, 0.0902], ["Si", 0.0051, 0.503, 0.0901], ["Ge", 0.2395, 0.7524, 0.0916], ["Si", 0.4983, 0.0062, 0.0913], ["Ge", 0.7482, 0.2477, 0.0917], ["Si", 0.4972, 0.5022, 0.094], ["Ge", 0.7477, 0.7493, 0.0913], ["Si", 0.1401, 0.3882, 0.0451], ["Ge", 0.3748, 0.1262, 0.0395], ["Si", 0.1066, 0.8723, 0.0431], ["Ge", 0.3801, 0.6298, 0.0487], ["Si", 0.6016, 0.3643, 0.0499], ["Ge", 0.8863, 0.1481, 0.0392], ["Si", 0.622, 0.8797, 0.0486], ["Ge", 0.8809, 0.6337, 0.0409], ["Si", 0.0271, 0.2821, 0.9941], ["Ge", 0.2586, 0.9678, 1.0], ["Si", 0.0243, 0.7269, 0.9893], ["Ge", 0.2534, 0.5295, 0.9941], ["Si", 0.5283, 0.2238, 0.9948], ["Ge", 0.7398, 0.012, 0.0026], ["Si", 0.48, 0.7741, 0.0063], ["Ge", 0.7523, 0.4745, 0.015], ["Y", 0.9996, 0.7383, 0.6663], ["Y", 0.4803, 0.1646, 0.6476], ["Hf", 0.1412, 0.1315, 0.912], ["O", 0.2045, 0.9744, 0.9441], ["O", 0.151, 0.138, 0.6726], ["O", 0.1936, 0.1474, 0.7579], ["O", 0.7484, 0.5006, 0.5614], ["O", 0.4209, 0.0733, 0.7166], ["O", 0.1095, 0.255, 0.5807], ["O", 0.2231, 0.5248, 0.8549], ["N", 0.0099, 0.0227, 0.8806], ["N", 0.8407, 0.7646, 0.5208], ["O", 0.7509, 0.0038, 0.8238], ["Hf", 0.1258, 0.4247, 0.9014], ["Hf", 0.9183, 0.3816, 0.816], ["Hf", 0.6555, 0.7636, 0.9182], ["Y", 0.6819, 0.3614, 0.71], ["O", 0.3937, 0.7941, 0.5952], ["O", 0.9189, 0.3256, 0.6726], ["O", 0.0768, 0.3983, 0.7813], ["Y", 0.0884, 0.2962, 0.7144], ["O", 0.5791, 0.6906, 0.8642], ["Y", 0.6113, 0.6378, 0.668], ["O", 0.6008, 0.3192, 0.7793], ["Y", 0.3981, 0.2717, 0.8782], ["O", 0.6924, 0.2201, 0.6496], ["O", 0.643, 0.4552, 0.6423], ["O", 0.7598, 0.9958, 0.5687], ["Hf", 0.0711, 0.8051, 0.7747], ["O", 0.6501, 0.724, 0.5977], ["O", 0.7707, 0.9383, 0.9502], ["O", 0.8094, 0.6559, 0.6786], ["N", 0.3143, 0.7531, 0.516], ["O", 0.4822, 0.4719, 0.5126], ["Hf", 0.6864, 0.1865, 0.8178], ["Y", 0.0125, 0.4088, 0.615], ["Y", 0.6056, 0.5071, 0.8131], ["O", 0.1124, 0.139, 0.4725], ["O", 0.9467, 0.021, 0.5043], ["O", 0.0622, 0.2713, 0.8626], ["O", 0.2851, 0.3913, 0.7331], ["Hf", 0.8022, 0.6421, 0.7461], ["N", 0.273, 0.5362, 0.9346], ["O", 0.5614, 0.8454, 0.6726], ["O", 0.9737, 0.0637, 0.6042], ["O", 0.0299, 0.7555, 0.84], ["Hf", 0.3456, 0.767, 0.7929], ["O", 0.6347, 0.5576, 0.736], ["O", 0.2895, 0.9693, 0.6487], ["O", 0.2892, 0.0793, 0.8725], ["O", 0.0206, 0.3817, 0.9545], ["Hf", 0.3331, 0.9194, 0.5526], ["Y", 0.1777, 0.6736, 0.5702], ["O", 0.9623, 0.9531, 0.7802], ["N", 0.3333, 0.7893, 0.8634], ["O", 0.7981, 0.8288, 0.8751], ["O", 0.1861, 0.7098, 0.6425], ["O", 0.9736, 0.6905, 0.7381], ["O", 0.4178, 0.6262, 0.6698], ["O", 0.1296, 0.6343, 0.0002], ["O", 0.7378, 0.1709, 0.8863], ["O", 0.5803, 0.9201, 0.8885], ["Y", 0.336, 0.4453, 0.665], ["O", 0.9896, 0.6062, 0.5959], ["O", 0.2372, 0.2884, 0.9171], ["O", 0.3263, 0.5323, 0.5806], ["O", 0.3072, 0.0953, 0.5672], ["O", 0.3398, 0.3435, 0.8159], ["O", 0.9695, 0.5002, 0.8666], ["Y", 0.4129, 0.2463, 0.7589], ["Y", 0.3591, 0.3373, 0.5558], ["O", 0.5074, 0.2814, 0.9459], ["O", 0.2709, 0.3146, 0.4965], ["O", 0.5547, 0.2487, 0.5701], ["Hf", 0.3788, 0.5996, 0.8803], ["O", 0.2032, 0.6636, 0.7717], ["Y", 0.9675, 0.2273, 0.53], ["O", 0.8364, 0.4622, 0.7643], ["O", 0.655, 0.0874, 0.7521], ["N", 0.7164, 0.8326, 0.7529], ["N", 0.4876, 0.9715, 0.5144], ["O", 0.3774, 0.8628, 0.9866], ["O", 0.7824, 0.3885, 0.9693], ["O", 0.4942, 0.3142, 0.697], ["O", 0.7601, 0.2294, 0.5175], ["O", 0.5086, 0.453, 0.8779], ["O", 0.5563, 0.0155, 0.6042], ["Hf", 0.1649, 0.0891, 0.6078], ["O", 0.0083, 0.7424, 0.9352], ["Hf", 0.5404, 0.933, 0.7335], ["Y", 0.1436, 0.8473, 0.8898], ["O", 0.8636, 0.2803, 0.5922], ["Hf", 0.6974, 0.3515, 0.5921], ["Hf", 0.9488, 0.9196, 0.5612], ["O", 0.5115, 0.1392, 0.8371], ["Hf", 0.2313, 0.0106, 0.7142], ["N", 0.5001, 0.887, 0.7989], ["Hf", 0.8166, 0.0024, 0.7439], ["Hf", 0.6177, 0.0859, 0.5449], ["Hf", 0.3396, 0.7871, 0.6596], ["Hf", 0.8642, 0.1568, 0.6511], ["O", 0.7422, 0.3768, 0.8446], ["O", 0.7771, 0.987, 0.6728], ["O", 0.6297, 0.1223, 0.9861], ["O", 0.9863, 0.4103, 0.504], ["Y", 0.6789, 0.3558, 0.9127], ["O", 0.2155, 0.9089, 0.7917], ["O", 0.9211, 0.128, 0.7139], ["O", 0.8748, 0.2077, 0.7999], ["O", 0.6178, 0.637, 0.484], ["O", 0.6235, 0.1073, 0.4713], ["O", 0.5421, 0.7061, 0.9643], ["Y", 0.4737, 0.6485, 0.5517], ["Hf", 0.8187, 0.6599, 0.5744], ["Hf", 0.8258, 0.0105, 0.8887], ["O", 0.0826, 0.159, 0.9743], ["O", 0.1276, 0.6038, 0.4866], ["Hf", 0.8956, 0.6653, 0.8734], ["O", 0.3471, 0.2845, 0.6249], ["N", 0.1346, 0.902, 0.5675], ["Hf", 0.6749, 0.83, 0.8201], ["O", 0.7712, 0.6265, 0.9194], ["O", 0.3665, 0.8431, 0.7255], ["O", 0.8735, 0.8181, 0.6122], ["O", 0.141, 0.4304, 0.6641], ["O", 0.4105, 0.5935, 0.8067], ["Hf", 0.688, 0.8997, 0.6235], ["Y", 0.0566, 0.1107, 0.8109], ["Hf", 0.2407, 0.4819, 0.7886], ["O", 0.7776, 0.6563, 0.8172], ["O", 0.1063, 0.8764, 0.7091], ["Hf", 0.4335, 0.9637, 0.8574]]}, "definitions": "The barrier for holes is the channel's valence edge less the insulator's, and that for electrons is the insulator's conduction edge less the channel's. By our own rule, the glass's valence edge passes over one filled level for every 20 anions, which in oxides usually puts it 0.2 to 0.7 eV under the highest, and with nitrogen can put it further. Its conduction edge passes over up to as many empty levels that are spread over fewer than ten atoms.", "run_times": ["r²SCAN and HSE06 on the channel's crystal in our DFT code (8 atoms): 40 s on 16 vCPUs (AMD EPYC).", "melt, quench and vibrations of the glass with PET-MAD, 6 runs (95 atoms): 874 to 1,043 s each on 4 vCPUs (Intel Xeon).", "r²SCAN relaxation of the glass in our DFT code, 6 runs (95 atoms): 174 to 1,199 s each on 16 vCPUs (AMD EPYC, Intel Xeon).", "levels of the glass in our DFT code, once with HSE06 and twice with dielectric-dependent PBE0, 6 runs (95 atoms): 443 to 606 s each on 16 vCPUs (AMD EPYC, Intel Xeon).", "melt and quench of the insulator on the channel with PET-MAD, 10 runs (220 atoms): 545 to 1,591 s each on 16 vCPUs (AMD EPYC, Intel Xeon).", "r²SCAN relaxation of the stack in our DFT code, 10 runs (220 atoms): 201 to 731 s each on 16 vCPUs (AMD EPYC, Intel Xeon)."]}